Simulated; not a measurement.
{"formula": "Y4MgRh5", "space_group": "P4/mmm", "property": "plasma frequency and Fermi velocity", "method": {"name": "r²SCAN", "program": "The DFT code and BoltzTraP2 26.3.1", "known_error": "In our tests on 28 metals, its plasma frequencies missed the measured ones by 13% in the median and were mostly too high, most of all in the magnets Fe and FeSn, at 1.7 and 2.6 times the measured."}, "notes": ["BoltzTraP2 interpolated the bands from 1810 irreducible k-points. The sums over the Fermi surface are at 300 K, without spin–orbit coupling. The plasma frequency is Drude's, unscreened. All electrons are taken to have one mean free path λ, which isn't calculated. Correlations that make electrons heavier are left out."], "structure": {"cell": {"a": 3.372, "c": 16.635}, "sites": [["Y", "2g", 0, 0, 0.1878], ["Y", "2g", 0, 0, 0.396], ["Mg", "1a", 0, 0, 0], ["Rh", "1d", 0.5, 0.5, 0.5], ["Rh", "2h", 0.5, 0.5, 0.0881], ["Rh", "2h", 0.5, 0.5, 0.2936]], "relaxed_in": "r²SCAN", "starting_structure": "a calculated one from the Alexandria database"}, "values": {"plasma_frequency_eV": 4.23, "rms_fermi_velocity_1e5_m_per_s": 6.39, "resistivity_times_mean_free_path_1e-16_ohm_m2": 19.0, "lowest_plasma_frequency_eV": 4.03, "highest_plasma_frequency_eV": 4.6, "resistivity_times_mean_free_path_along_best_axis_1e-16_ohm_m2": 17.5, "resistivity_times_mean_free_path_along_worst_axis_1e-16_ohm_m2": 19.8}, "ground_state": {"method": "r²SCAN", "program": "dft", "energy_above_hull_meV_per_atom": 15, "magnetic_order": "none"}, "notes_on_the_results": {"notes": ["The plasma frequency is 4.03 eV in the ab plane and 4.60 along c, with a root mean square of 4.23. On their own k-mesh, these sums have 0.32 states per eV and atom at the Fermi level.", "The resistivity times λ is 19.8 × 10⁻¹⁶ Ω m² in the ab plane and 17.5 along c, with a harmonic mean of 19.0."]}, "run_times": {"this_property": ["r²SCAN single point with band energies (10 atoms, 256 k-points, bands at 56 k-points): 19 s on 4 vCPUs (AMD EPYC).", "r²SCAN single point with band energies, 9 runs (10 atoms, 256 k-points): from 10 s (bands at 320 k-points) to 23 s (bands at 905 k-points) on 16 vCPUs (AMD EPYC), summing to 2.4 min.", "BoltzTraP2, band interpolation and Boltzmann transport, 5 runs (10 atoms): from 10 s (9 bands, 128 irreducible k-points) to 36 s (10 bands, 1,810 irreducible k-points) on 4 vCPUs (AMD EPYC), summing to 83 s.", "Together these used 46 vCPU-minutes."]}}